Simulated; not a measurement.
{"formula": "CaAg2Ga", "space_group": "R-3m", "property": "Bader charges", "method": {"name": "r²SCAN, with Bader's analysis of the density", "program": "our DFT code", "known_error": "In our tests on over 100 crystals, our DFT code's and VASP's mean charges of an element differed by 0.01 e in the median, and by about 0.3 e at most, in perchlorates, where our DFT code's match a calculation with all the electrons."}, "notes": ["A Bader charge is not an oxidation state: in a salt it's usually smaller, and in an alloy it also counts how the atoms share the space.", "Our own script averages the atoms' charges, and gives any maximum of the density on a bond between two like atoms of a non-metal or metalloid to those atoms.", "Electrons between the atoms, as in an electride, count as an atom's unless the density has a maximum there."], "structure": {"cell": {"a": 4.553, "c": 14.558}, "sites": [["Ca", "3a", 0, 0, 0], ["Ag", "6c", 0, 0, 0.2076], ["Ga", "3b", 0, 0, 0.5]], "relaxed_in": "r²SCAN", "starting_structure": "a calculated one from the Alexandria database"}, "values": {"mean_charges_e": {"Ca": 1.42, "Ag": -0.66, "Ga": -0.11}, "mean_basin_volumes_Å3": {"Ca": 14.9, "Ag": 25.3, "Ga": 21.6}}, "ground_state": {"method": "r²SCAN", "program": "our DFT code", "energy_above_hull_meV_per_atom": 102, "magnetic_order": "none"}, "notes_on_the_results": {"notes": ["The remaining notes are on the crystal's structure and ground state.", "Another structure of this formula, one from Alexandria in space group Pnma, lies 81 meV per atom below the crystal."]}, "run_times": {"this_property": ["Our DFT code, r²SCAN single point with Bader charges (4 atoms, 2,700 k-points): 38 s on 4 vCPUs (Intel Xeon)."]}}